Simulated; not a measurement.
{"material": "amorphous Hf₆₆Ta₂₁Si₁₃ oxide", "nominal_atomic_percent": {"Hf": 21.26, "O": 67.79, "Si": 4.19, "Ta": 6.76}, "how_its_cells_were_made": "The learned potential PET-MAD-S 1.6 cooled 6 melts of about 99 atoms (starting temperature 4100 to 4500 K) at 91 to 98 K/ps, with its pressure corrected to DFT's, to 45% of their starting temperature, and then to 300 K in a few ps. VASP, in r²SCAN+rVV10 without spin, then relaxed each glass's atoms and volume at 0 K. Springs kept the hot anions from pairing. So fast a quench leaves more disorder than a real glass has, and the composition may really crystallise or unmix.", "cell": "Number 6 of 6. One cell's values scatter about the glass's.", "atoms_in_the_cell": {"Hf": 22, "O": 67, "Si": 4, "Ta": 6}, "structure": {"method": "A learned potential's quench, last relaxed in r²SCAN+rVV10 by our DFT code.", "cubic_cell_side_angstrom": 10.761, "positions_angstrom": {"Hf": [[5.68, 6.73, 10.46], [3.8, 1.65, 1.71], [4.4, 8.73, 8.04], [2.97, 5.32, 9.46], [0.79, 3.27, 0.94], [7.36, 0.42, 7.51], [8.27, 7.92, 8.98], [4.92, 1.97, 8.78], [8.35, 1.91, 1.82], [1.42, 0.85, 4.91], [5.89, 9.94, 0.15], [2.88, 8.97, 3.56], [6.86, 2.78, 5.06], [3.54, 3.47, 4.27], [10.3, 3.8, 3.82], [1.73, 6.09, 4.66], [0.74, 10.56, 1.27], [9.73, 2.8, 6.86], [8.62, 5.45, 0.88], [0.57, 7.33, 10.28], [5.04, 6.25, 5.35], [0.77, 9.73, 8.11]], "O": [[6.21, 2.54, 7.28], [2.9, 1.68, 3.51], [10.48, 5.89, 3.95], [2.59, 7.23, 10.58], [0.99, 5.8, 8.82], [1.15, 10.47, 3.25], [0.4, 7.12, 1.47], [3.32, 3.75, 8.21], [0.53, 0.63, 9.17], [4.92, 8.14, 6.2], [7.57, 10.73, 1.29], [6.88, 6.97, 4.8], [4.88, 9.33, 3.63], [5.88, 5.47, 7.05], [6.22, 8.52, 9.2], [6.98, 9.86, 5.31], [7.97, 3.98, 6.21], [0.95, 9.28, 10.41], [1.66, 4.2, 3.66], [6.29, 0.6, 9.45], [1.89, 1.46, 0.95], [9.34, 8.52, 4.55], [8.28, 3.02, 3.61], [5.48, 4.22, 4.63], [3.13, 1.29, 8.19], [6.57, 5.47, 1.17], [3.27, 5.1, 5.58], [8.91, 1.56, 8.54], [4.27, 3.6, 2.26], [9.4, 6.65, 10.26], [3.08, 10.22, 5.19], [10.49, 4.59, 6.02], [6.26, 3.58, 9.49], [4.44, 2.44, 10.68], [1.17, 7.92, 3.88], [4.54, 5.09, 10.7], [4.76, 0.02, 1.45], [4.76, 8.13, 0.86], [3.5, 7.05, 4.05], [2.67, 2.38, 5.89], [7.35, 8.32, 0.64], [6.27, 2.21, 1.91], [10.68, 2.24, 5.09], [8.65, 6.88, 7.04], [4.33, 6.83, 8.84], [10.43, 7.99, 8.39], [1.99, 4.58, 0.24], [0.81, 2.78, 7.67], [10.5, 3.01, 10.11], [9.15, 4.5, 8.23], [2.53, 9.31, 1.56], [7.23, 6.04, 9.3], [0.56, 10.63, 6.38], [10.14, 4.52, 1.77], [5.32, 10.57, 7.23], [8.95, 9.54, 9.99], [9.76, 9.32, 1.84], [7.95, 3.44, 0.63], [8.24, 1.43, 6.06], [2.47, 8.88, 7.84], [3.89, 9.66, 9.94], [10.43, 2.18, 2.46], [0.94, 6.81, 6.34], [9.76, 0.89, 0.44], [5.41, 1.34, 4.75], [8.6, 6.7, 2.39], [8.15, 9.33, 7.43]], "Si": [[8.52, 9.47, 0.8], [10.08, 1.5, 9.7], [2.39, 2.57, 7.51], [3.29, 8.62, 0.29]], "Ta": [[7.14, 4.48, 7.96], [5.83, 3.69, 0.76], [5.08, 10.3, 5.19], [10.43, 5.98, 7.39], [7.93, 8.23, 5.65], [10.16, 7.52, 3.0]]}}, "density": {"method": "The volume that VASP's r²SCAN+rVV10 gave after the learned potential's quench.", "known_error": "It was 4% from the measured density (root mean square) in 45 oxide glasses and dense films.", "g_per_cm3": 8.26}, "thermal_conductivity": {"method": "Calculated by the harmonic theory of Allen and Feldman, in r²SCAN+rVV10 without spin, by our plane-wave PAW DFT code. That relaxed the cell's atoms again at its volume, to 0.003 eV/Å, and found its force constants by perturbation theory, at 500 eV and Γ. They were interpolated to 4×4×4 wavevectors, with the long-ranged forces of the Born charges. A mode's diffusivity sums its couplings to the others by the heat flux, and we gave that sum's delta function a Gaussian's standard deviation of 1.2 meV, which is four spacings of the lower half of the modes. The modes have Bose–Einstein statistics, and the structure is frozen at every temperature. Anharmonicity, the long free paths of sound waves, any electrons' heat and a film's interfaces are left out.", "known_error": "It usually reads low, and it failed its check on films. For about 55 bulk oxide glasses at room temperature, it gave a median 0.8 of the measured value, and 0.65 to 1.1 for eight in ten. About a quarter of those were measured as diffusivities, which we multiplied by our own heat capacities. For 19 oxide and nitride films the median was 0.8 too, but that range was 0.5 to 1.6, and it predicted the changes between one laboratory's films no better than assuming none. In–Zn and In–Ga–Zn oxides read 0.45 to 0.75, and no oxide of Hf or Zr could be checked. Other temperatures are nearly unchecked, and the cold values can be much lower still, as Si₃N₄'s was at 100 K.", "cautions": ["Some of these results are doubtful; see the notes after them."], "at_300_k_w_per_m_k": 0.751, "along_x_y_and_z_at_300_k_w_per_m_k": [0.792, 0.765, 0.696], "by_temperature_w_per_m_k": {"100 K": 0.388, "150 K": 0.52, "200 K": 0.622, "250 K": 0.697, "300 K": 0.751, "400 K": 0.821, "500 K": 0.861, "600 K": 0.885}, "notes_on_the_results": {"cautions": ["In this cell, some interpolated modes away from Γ are imaginary, and are left out."]}}, "dielectric_response": {"method": "Perturbation theory in r²SCAN+rVV10 by our DFT code, on a shifted 2×2×2 mesh, with the ions' part from the harmonic modes at Γ. One soft mode can dominate that part in a cell.", "known_error": "These weren't themselves checked against measurements. In 356 oxide cells both constants were a median 2% above those of a method in VASP, whose static constant erred by about 25% against measured oxides. That one was 1.6 to 1.8 times too high for five of nine films with much La or Zr, and only 0.4 to 0.6 of the four highest measured constants, those of Nb₂O₅, SrTa₂O₆, LaLuO₃ and a bismuth borate.", "electronic_dielectric_constant": 4.13, "static_dielectric_constant": 22.0, "mean_born_charges_e": {"Hf": 5.0, "O": -2.38, "Si": 3.54, "Ta": 5.86}}, "run_times": ["r²SCAN+rVV10 relaxation, perturbation theory with a field and Allen–Feldman sums in our DFT code (99 atoms): 888 s on 16 vCPUs (AMD EPYC)."]}